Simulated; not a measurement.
{"formula": "MgScAlS4", "space_group": "Imma", "property": "orbital make-up of the electronic states", "method": {"name": "r²SCAN, with Löwdin's projections of the states", "program": "our DFT code", "known_error": "In our tests on 61 crystals, our DFT code and VASP agreed within 0.05 eV on a centre and 1 point on a share nine times in ten, but another choice of orbitals often changes a share by 10 to 60% of itself, and typically moves a centre by 0.1 eV, or by 0.3 for an early metal's d and 0.7 for a metal's p."}, "notes": ["Our DFT code projects the states on free atoms' orbitals, made orthogonal by Löwdin's method, and our own script averages over energy, so counts and shares are approximate.", "A shell's centre is the mean energy of the middle 80% of its filled states, over all its element's atoms, and its marks are the means around their 10% and 90% points. Its count includes its share of the bonds, so a formally empty shell has one too.", "Energies are from the valence-band top, and states are counted down to −17 eV. A shell may have gaps between its marks, so its centre is a mean and needn't be a level. Weight in a distant band can pull a mark far out, and the centre too.", "The shares of the highest filled and the lowest empty state are means over any states that are degenerate with them. Those within 0.3 eV can differ, since a flatter band nearby can outweigh that state.", "The rest of the states lies in shells that aren't named, such as most elements' outer s, or in no orbital, as between the atoms. Most metals' empty p shells aren't projected on, so their neighbours' counts and shares take in part of that weight.", "The d shell of Sc is wide enough to take in part of the neighbours' states, so its weight in the filled states can be too high.", "The remaining notes are on the crystal's structure and ground state.", "The gap in r²SCAN is typically 20 to 30% too narrow, by our tests."], "structure": {"cell": {"a": 7.319, "b": 7.353, "c": 10.398}, "sites": [["Mg", "4c", 0.25, 0.25, 0.25], ["Sc", "4a", 0, 0, 0], ["Al", "4e", 0, 0.25, 0.6321], ["S", "8h", 0, 0.0058, 0.2465], ["S", "8i", 0.2475, 0.25, 0.0002]], "relaxed_in": "r²SCAN", "starting_structure": "a calculated one from the Alexandria database"}, "values": {"filled_shells": {"Sc 3d": {"electrons_per_atom": 1.6, "centre_eV": null, "lower_mark_eV": null, "upper_mark_eV": -0.9}, "Al 3p": {"electrons_per_atom": 1.5, "centre_eV": null, "lower_mark_eV": null, "upper_mark_eV": -2.2}, "S 3p": {"electrons_per_atom": 5.0, "centre_eV": -2.11, "lower_mark_eV": -4.3, "upper_mark_eV": -0.6}}, "shares_within_0.3_eV_of_the_valence_band_top_percent": {"S 3p": 96, "Sc 3d": 2, "the rest": 2}, "shares_within_0.3_eV_of_the_conduction_band_bottom_percent": {"Sc 3d": 70, "S 3p": 3, "Al 3p": 1, "the rest": 26}, "shares_of_the_highest_filled_state_percent": {"S 3p": 98, "the rest": 2}, "shares_of_the_lowest_empty_state_percent": {"Sc 3d": 68, "S 3p": 2, "the rest": 30}}, "ground_state": {"method": "r²SCAN", "program": "our DFT code", "energy_above_hull_meV_per_atom": 30, "magnetic_order": "none"}, "notes_on_the_results": {"notes": ["Part of Sc 3d lies far down, among the s bands, which pull its lower mark down to −9.3 eV, and can pull its centre too, which comes out at −2.69 eV, so neither is given as a value.", "Part of Al 3p lies far down, among the s bands, which pull its lower mark down to −12.2 eV, and can pull its centre too, which comes out at −6.54 eV, so neither is given as a value."]}, "run_times": {"this_property": ["Our DFT code, r²SCAN single point with density of states (14 atoms, 5×5×5 k-mesh, 10×10×10 k-mesh for the density of states): 20 s on 16 vCPUs (AMD EPYC)."]}}